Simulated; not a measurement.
{"formula": "AgGe2SiP4", "space_group": "Fmm2", "property": "Bader charges", "method": {"name": "r²SCAN, with Bader's analysis of the density", "program": "our DFT code", "known_error": "In our tests on over 100 crystals, our DFT code's and VASP's mean charges of an element differed by 0.01 e in the median, and by about 0.3 e at most, in perchlorates, where our DFT code's match a calculation with all the electrons."}, "notes": ["A Bader charge is not an oxidation state: in a salt it's usually smaller, and in an alloy it also counts how the atoms share the space.", "Our own script averages the atoms' charges, and gives any maximum of the density on a bond between two like atoms of a non-metal or metalloid to those atoms.", "Electrons between the atoms, as in an electride, count as an atom's unless the density has a maximum there."], "values": {"mean_charges_e": {"Ag": 0.17, "Ge": 0.69, "Si": 2.08, "P": -0.91}, "mean_basin_volumes_Å3": {"Ag": 20.9, "Ge": 17.5, "Si": 9.1, "P": 24.4}}, "structure": {"cell": {"a": 7.684, "b": 8.31, "c": 10.187}, "sites": [["Ag", "4a", 0, 0, 0], ["Ge", "8b", 0.25, 0.25, 0.2489], ["Si", "4a", 0, 0, 0.5066], ["P", "8c", 0, 0.2334, 0.3888], ["P", "8d", 0.2368, 0, 0.636]], "relaxed_in": "r²SCAN", "starting_structure": "a calculated one from the Alexandria database"}, "ground_state": {"method": "r²SCAN", "program": "our DFT code", "energy_above_hull_meV_per_atom": 72, "magnetic_order": "none"}, "run_times": {"this_property": ["Our DFT code, r²SCAN single point with Bader charges (8 atoms, 600 k-points): 21 s on 4 vCPUs (AMD EPYC)."]}}